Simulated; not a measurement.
{"formula": "AgSbH2F8", "space_group": "P-1", "property": "band gap", "method": {"name": "HSE06, without phonons or spin–orbit coupling, but for the values that name the coupling", "program": "dft"}, "notes": ["The change that spin–orbit coupling makes to the gap is from HSE06 made self-consistent with it.", "Coordinates of k are in the reciprocal axes of the conventional cell."], "structure": {"cell": {"a": 4.707, "b": 4.752, "c": 7.098, "alpha": 90.98, "beta": 94.48, "gamma": 108.4}, "sites": [["Ag", "1a", 0, 0, 0], ["Sb", "1b", 0, 0, 0.5], ["H", "2i", 0.3255, 0.5833, 0.8235], ["F", "2i", 0.2157, 0.2269, 0.3085], ["F", "2i", 0.2475, 0.7595, 0.5079], ["F", "2i", 0.2527, 0.2499, 0.7027], ["F", "2i", 0.335, 0.6992, 0.9348]], "relaxed_in": "r²SCAN+rVV10", "starting_structure": "a calculated one from the Alexandria database"}, "values": {"band_gap_eV": 4.49, "gap_type": "indirect, but nearly direct", "valence_top_at": "zone-boundary point k = (0.5, 0, 0)", "conduction_bottom_at": "Γ", "least_direct_gap_eV": 4.51, "least_direct_gap_at": "Γ", "band_gap_with_spin_orbit_eV": 4.4, "least_direct_gap_with_spin_orbit_eV": 4.41}, "ground_state": {"method": "r²SCAN+rVV10", "program": "dft", "energy_above_hull_meV_per_atom": 40, "band_gap_eV": 2.89, "band_gap_with_spin_orbit_eV": 2.81, "magnetic_order": "none"}, "notes_on_the_results": {"on_the_method": {"known_error": "In our tests on ten ionic halides to which it gave 4 to 6 eV, HSE06 was 1.1 to 2.6 eV narrower than the measured band gap."}}, "run_times": {"this_property": ["HSE06 single point with band energies, 2 runs (12 atoms): 10 s (24 k-points, bands at 2 k-points) and 15 s (64 k-points, bands at 1 k-point) on 16 vCPUs (Intel Xeon).", "HSE06+SOC single point with band energies (12 atoms, 24 k-points, bands at 2 k-points): 45 s on 16 vCPUs (Intel Xeon).", "Together these used 19 vCPU-minutes."]}}